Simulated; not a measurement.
{"formula": "Ni12SiB5", "space_group": "Immm", "property": "plasma frequency and Fermi velocity", "method": {"name": "r²SCAN", "program": "The DFT code and BoltzTraP2 26.3.1", "known_error": "In our tests on 28 metals, its plasma frequencies missed the measured ones by 13% in the median and were mostly too high, most of all in the magnets Fe and FeSn, at 1.7 and 2.6 times the measured."}, "notes": ["BoltzTraP2 interpolated the bands from 1530 irreducible k-points. The sums over the Fermi surface are at 300 K, without spin–orbit coupling. The plasma frequency is Drude's, unscreened. All electrons are taken to have one mean free path λ, which isn't calculated. Correlations that make electrons heavier are left out."], "values": {"plasma_frequency_eV": 2.78, "rms_fermi_velocity_1e5_m_per_s": 2.31, "resistivity_times_mean_free_path_1e-16_ohm_m2": 16.0, "lowest_plasma_frequency_eV": 2.57, "highest_plasma_frequency_eV": 3.12, "resistivity_times_mean_free_path_along_best_axis_1e-16_ohm_m2": 13.0, "resistivity_times_mean_free_path_along_worst_axis_1e-16_ohm_m2": 19.2}, "structure": {"cell": {"a": 6.59, "b": 6.627, "c": 7.443}, "sites": [["Ni", "8l", 0, 0.1849, 0.2684], ["Ni", "8m", 0.3119, 0, 0.1719], ["Ni", "8n", 0.2132, 0.3151, 0], ["Si", "2a", 0, 0, 0], ["B", "2c", 0.5, 0.5, 0], ["B", "4h", 0, 0.3422, 0.5], ["B", "4j", 0.5, 0, 0.3796]], "relaxed_in": "r²SCAN", "starting_structure": "a calculated one from the Alexandria database"}, "ground_state": {"method": "r²SCAN", "program": "dft", "energy_above_hull_meV_per_atom": 31, "magnetic_order": "none"}, "notes_on_the_results": {"notes": ["The plasma frequency is 3.12 eV along b, 2.63 along c and 2.57 along a, with a root mean square of 2.78. On their own k-mesh, these sums have 0.50 states per eV and atom at the Fermi level.", "The resistivity times λ is 13.0 × 10⁻¹⁶ Ω m² along b, 17.0 along c and 19.2 along a, with a harmonic mean of 16.0."]}, "run_times": {"this_property": ["r²SCAN single point with band energies, 9 runs (18 atoms, 288 k-points): from 14 s (bands at 89 k-points) to 45 s (bands at 591 k-points) on 16 vCPUs, summing to 4.0 min.", "BoltzTraP2, band interpolation and Boltzmann transport, 4 runs (18 atoms): from 6 s (10 bands, 89 irreducible k-points) to 19 s (10 bands, 1,530 irreducible k-points) on 4 vCPUs (AMD EPYC), summing to 39 s.", "Together these used 67 vCPU-minutes."]}}